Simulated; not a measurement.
{"property": "hyperfine couplings of a paramagnetic defect, as ESR and ENDOR would see them", "host": "β-Ga₂O₃", "formula": "Ga2O3", "defect": "Al on a site of Ga next to an interstitial O", "symbol": "Al_Ga–O_i", "charge": 1, "spin_S": "1/2", "lies_on": "site 2 of Ga's 2 kinds (6 O at a mean 2.00 Å in the crystal)", "method": "Every coupling is calculated by DFT, and not measured, in the plane-wave PAW program VASP 6.6.1 (a patched build), with the tensors as in Szász, Hornos, Marsman and Gali (Phys. Rev. B 88, 075202). Each is under its method's name: the screened hybrid HSE06; DD-PBE0, an unscreened hybrid with a share of 1/ε∞ = 0.265 of exact exchange (with ε∞ from r²SCAN in our DFT code); the meta-GGA r²SCAN; or the GGA PBEsol. With less exact exchange a trapped carrier tends to spread further. The cell has 170 sites, on r²SCAN's lattice from our DFT code, with the Γ point alone, a cutoff of 405 eV and the PAW files Al_GW, Ga_d_GW and O. The starting structure and the spin came from an earlier search over sites, shapes and spins, in r²SCAN and HSE06 in our DFT code. HSE06 relaxed it at that spin, aiming at forces under 0.05 eV/Å. Each method was then made self-consistent at that one structure and spin, from HSE06's orbitals. The contact term includes VASP's perturbative term for the core's polarisation at O, which VASP finds with a GGA's potential in every method. It leaves out the frozen core's polarisation at Al and Ga. The calculation is scalar-relativistic, with no spin–orbit coupling, and so has no g shift and no orbital term. It has no vibrations either. Nuclear spins, moments and abundances are from EasySpin's table, after Stone (IAEA INDC(NDS)-0658 and 0650).", "lab_check": "For nuclei other than transition-metal guests' own, the method passed its check against 73 measured couplings of 45 centres: HSE06's median error in a coupling's size was 7%, with 65 within 30%. DD-PBE0's was 7%, r²SCAN's 10% and PBEsol's 19%. HSE06's median error in 16 measured quadrupole couplings' sizes was 8%, and 58 of 71 centres had the point group of their source's model. Signs weren't checked, and many of the measured values were read from abstracts or from others' tables. Another 8 measured centres have no finished calculation.", "known_error": "In tests in HSE06 on a few centres, the largest coupling of the atom with the most spin changed by up to 7% in a cell twice as large (5 centres, in SiC, AlN, Si₃N₄ and HfO₂), by up to 3% with a higher cutoff and finer grids (9 centres), and by under 1% when relaxed further (10). In the first two of those tests, weaker couplings changed by up to 11% and 6%. All of those were at the Γ point. For five more centres in smaller cells of InGaZnO₄, In₂O₃ and ZnO, three of them at a mean-value point, the higher cutoff and finer grids changed none by over 4%. In narrower gaps the spin reaches further, and the errors are larger: for Se⁺ in Si, in PBEsol, 512 sites on a mesh changed the nearest Si's coupling by about 20%, and a weaker one by over a factor of two. Each PAW file was tested on a few small radicals or free ions, against all-electron X2C in PySCF in the same functional, with the coupling's operator by our own code. Each isotope below has VASP's error in a for the worst test with s-like spin, and for the worst with pure p or d spin, whose a comes from polarisation alone, where there was such a test. Those errors are percentages of the all-electron HSE06 value, and a positive one lies on the side away from zero. With p or d spin, much of r²SCAN's and PBEsol's difference from HSE06 in a is this error in the core's treatment, so b and the atoms' spins compare the functionals more fairly. The field gradients weren't tested in that way. Quadrupole couplings of B, Zn, Ga, Ge and In may be somewhat off. Searching 61 defects again, with three times the random moves, found a lower state at 7 of their 183 stable charges (4%).", "definitions": "Couplings are for H = S·A·I, with the state's whole spin S, and include the sign of the isotope's magnetic moment. The isotropic part a is the contact term. The axial part b is half of the dipolar principal value of largest size, so an axial tensor has a + 2b along its axis and a − b across it. At g = 2, 28.0 MHz splits a line by 1 mT. Vzz is the electric field gradient's principal value of largest size, and η is |Vxx − Vyy|/|Vzz|. In the methods other than HSE06, b and Vzz are from the principal values whose axes lie nearest to HSE06's. An atom's spin is the net spin, in electrons, of all the space that is nearer to it than to any other atom, so a vacancy's is shared among its neighbours. The parts by angular momentum are those within its PAW sphere, which misses much of a diffuse orbital and can take in some of a neighbour's. Places are in Å from the defect's middle. They and the axes are in the Cartesian frame of the primitive cell below. A small v is a vacancy.", "notes": ["The quadrupole coupling of Al may be somewhat too small, through its PAW file."], "structure_in_HSE06": {"in_words": "One Al lies on a 6-fold site of Ga, with 6 O at 1.84 to 1.98 Å. One O lies 0.82 Å from a 3-fold site of O, with 1 O at 1.31 Å and 1 Al at 1.91 Å. Those two atoms are 1.91 Å apart.", "atoms_as_element_x_y_z_spin": ["O -0.28 -0.11 0.45 0.51", "Al 0.33 -1.06 -1.09 0.00", "O -0.05 1.17 0.63 0.41", "O 0.48 -2.38 -2.35 0.00", "O 2.12 -0.87 -0.57 0.01", "O 0.02 -2.43 0.18 0.01", "O -1.56 -0.92 -1.58 0.01", "O 0.47 0.59 -2.18 0.00", "Ga 0.61 0.72 2.53 0.00", "O -2.54 -0.86 1.50 0.02", "O 1.44 -0.86 2.34 0.00"]}, "spin_on_all_atoms_by_element": {"HSE06": {"Al": 0.0, "Ga": -0.01, "O": 1.01}, "DD-PBE0": {"Al": 0.0, "Ga": -0.01, "O": 1.01}, "r²SCAN": {"Al": 0.0, "Ga": -0.01, "O": 1.01}, "PBEsol": {"Al": 0.0, "Ga": 0.0, "O": 1.0}}, "isotopes": {"¹⁷O": {"I": "5/2", "γ/2π_MHz/T": -5.774, "Q_barn": -0.0256, "natural_abundance_percent": 0.038, "tests_on_radicals": {"with s-like spin": {"all_electron_a_in_HSE06_MHz": -275, "VASP's_error_percent": {"HSE06": 3, "r²SCAN": 15, "PBEsol": 6}}, "with pure p spin": {"all_electron_a_in_HSE06_MHz": -58.8, "VASP's_error_percent": {"HSE06": 5, "r²SCAN": 69, "PBEsol": 19}}, "VASP's_error_in_b_in_HSE06_percent": 2}}, "²⁷Al": {"I": "5/2", "γ/2π_MHz/T": 11.103, "Q_barn": 0.1466, "natural_abundance_percent": 100.0, "tests_on_radicals": {"with s-like spin": {"all_electron_a_in_HSE06_MHz": 640, "VASP's_error_percent": {"HSE06": -1, "r²SCAN": -5, "PBEsol": 0}}, "with pure p spin": {"all_electron_a_in_HSE06_MHz": -118, "VASP's_error_percent": {"HSE06": 4, "r²SCAN": 11, "PBEsol": -4}}, "VASP's_error_in_b_in_HSE06_percent": 0}}, "⁶⁹Ga": {"I": "3/2", "γ/2π_MHz/T": 10.248, "Q_barn": 0.171, "natural_abundance_percent": 60.108, "tests_on_radicals": {"with s-like spin": {"all_electron_a_in_HSE06_MHz": 1783, "VASP's_error_percent": {"HSE06": -1, "r²SCAN": -3, "PBEsol": 0}}, "with pure p spin": {"all_electron_a_in_HSE06_MHz": -310, "VASP's_error_percent": {"HSE06": 22, "r²SCAN": 31, "PBEsol": 5}}, "VASP's_error_in_b_in_HSE06_percent": -2}}}, "about_the_shells": "No symmetry was imposed on the runs. The approximate point group has those of the crystal's operations that keep the nearby atoms within 0.07 Å (0.2 Å in a flexible network, if its bonds match), and the main spins and their couplings within 15%, in HSE06 or on a mesh if one was run. Spins and tensors are averaged over it, since the supercell and its k-point often have less symmetry than the defect. Where they split like nuclei by more than that, the group found is too low. A shell is the nuclei of one element that lie about as far from the defect's middle and whose principal values match within about 5% of the largest, by symmetry or by chance. Its values are their mean, and its place, neighbours and axis are those of one of them. Only the defect's own atoms, those with the most spin and the most strongly coupled are given, and none that lies nearly as close to the defect's image in the next cell. The values are for one frozen structure, whose spin can be gathered on fewer atoms than ESR finds. A real centre that hops or tunnels between like distortions shows their average, and one on another of the host's sites may differ.", "approximate_point_group": "C1", "shells": [{"nucleus": "¹⁷O", "count": 1, "role": "the defect's own and the one with the most spin in HSE06", "place_Å": "-0.28 -0.11 0.45", "neighbours": "1 O at 1.31 Å and 1 Al at 1.91 Å", "spin_on_each_atom": {"HSE06": 0.512, "DD-PBE0": 0.515, "r²SCAN": 0.482, "PBEsol": 0.448}, "spin_in_its_sphere_in_HSE06": {"s": 0.009, "p": 0.436}, "isotropic_a_MHz": {"HSE06": -48.4, "DD-PBE0": -49.3, "r²SCAN": -70.7, "PBEsol": -24.2}, "core's_part_of_a_in_HSE06_MHz": 76.4, "axial_b_MHz": {"HSE06": -92.8, "DD-PBE0": -93.5, "r²SCAN": -88.0, "PBEsol": -79.0}, "principal_values_in_HSE06_MHz": [-234, 45.8, 43.1], "axis_of_b_in_HSE06": "0.98 -0.15 0.15", "quadrupole_coupling_eQVzz/h_MHz": {"HSE06": 14.8, "DD-PBE0": 14.9, "r²SCAN": 14.4, "PBEsol": 13.3}, "η_in_HSE06": 0.89}, {"nucleus": "¹⁷O", "count": 1, "role": "the defect's own", "place_Å": "-0.05 1.17 0.63", "from_the_nearest_atom_with_the_most_spin_Å": 1.31, "neighbours": "1 O at 1.31 Å and 2 Ga at 2.06 Å", "spin_on_each_atom": {"HSE06": 0.411, "DD-PBE0": 0.412, "r²SCAN": 0.394, "PBEsol": 0.377}, "spin_in_its_sphere_in_HSE06": {"s": 0.008, "p": 0.347}, "isotropic_a_MHz": {"HSE06": -43.1, "DD-PBE0": -44.1, "r²SCAN": -59.3, "PBEsol": -21.3}, "core's_part_of_a_in_HSE06_MHz": 62.0, "axial_b_MHz": {"HSE06": -75.6, "DD-PBE0": -76.0, "r²SCAN": -72.2, "PBEsol": -66.6}, "principal_values_in_HSE06_MHz": [-194, 34.6, 30.5], "axis_of_b_in_HSE06": "0.98 -0.18 0.08", "quadrupole_coupling_eQVzz/h_MHz": {"HSE06": -13.2, "DD-PBE0": -13.3, "r²SCAN": -13.3, "PBEsol": -12.7}, "η_in_HSE06": 0.68}, {"nucleus": "²⁷Al", "count": 1, "role": "the defect's own", "place_Å": "0.33 -1.06 -1.09", "from_the_nearest_atom_with_the_most_spin_Å": 1.91, "neighbours": "6 O at 1.84 to 1.98 Å", "spin_on_each_atom": {"HSE06": 0.0, "DD-PBE0": 0.0, "r²SCAN": -0.001, "PBEsol": 0.001}, "spin_in_its_sphere_in_HSE06": {"s": -0.001, "p": -0.001}, "isotropic_a_MHz": {"HSE06": -6.05, "DD-PBE0": -6.06, "r²SCAN": -6.51, "PBEsol": -3.9}, "axial_b_MHz": {"HSE06": 1.57, "DD-PBE0": 1.58, "r²SCAN": 1.41, "PBEsol": 1.47}, "principal_values_in_HSE06_MHz": [-7.76, -7.49, -2.91], "axis_of_b_in_HSE06": "-0.23 0.56 0.80", "quadrupole_coupling_eQVzz/h_MHz": {"HSE06": -2.33, "DD-PBE0": -2.31, "r²SCAN": -2.47, "PBEsol": -2.73}, "η_in_HSE06": 0.46}, {"nucleus": "⁶⁹Ga", "count": 1, "place_Å": "0.35 2.32 -1.02", "from_the_nearest_atom_with_the_most_spin_Å": 2.91, "neighbours": "6 O at 1.91 to 2.09 Å", "spin_on_each_atom": {"HSE06": -0.002, "DD-PBE0": -0.002, "r²SCAN": -0.003, "PBEsol": -0.002}, "spin_in_its_sphere_in_HSE06": {"s": -0.001, "p": -0.002}, "isotropic_a_MHz": {"HSE06": -19.8, "DD-PBE0": -19.5, "r²SCAN": -25.1, "PBEsol": -23.9}, "axial_b_MHz": {"HSE06": -0.12, "DD-PBE0": -0.12, "r²SCAN": -0.3, "PBEsol": -0.1}, "principal_values_in_HSE06_MHz": [-20.0, -19.8, -19.6], "quadrupole_coupling_eQVzz/h_MHz": {"HSE06": -13.9, "DD-PBE0": -14.0, "r²SCAN": -13.2, "PBEsol": -12.7}, "η_in_HSE06": 0.42}, {"nucleus": "¹⁷O", "count": 1, "place_Å": "-2.54 -0.86 1.50", "from_the_nearest_atom_with_the_most_spin_Å": 2.61, "neighbours": "3 Ga at 1.84 to 1.94 Å", "spin_on_each_atom": {"HSE06": 0.019, "DD-PBE0": 0.018, "r²SCAN": 0.032, "PBEsol": 0.042}, "spin_in_its_sphere_in_HSE06": {"s": 0.001, "p": 0.017}, "isotropic_a_MHz": {"HSE06": -6.02, "DD-PBE0": -5.95, "r²SCAN": -8.61, "PBEsol": -6.99}, "core's_part_of_a_in_HSE06_MHz": 2.87, "axial_b_MHz": {"HSE06": -3.84, "DD-PBE0": -3.69, "r²SCAN": -5.84, "PBEsol": -7.0}, "principal_values_in_HSE06_MHz": [-13.7, -2.3, -2.05], "axis_of_b_in_HSE06": "0.86 0.24 -0.44", "quadrupole_coupling_eQVzz/h_MHz": {"HSE06": 5.69, "DD-PBE0": 5.7, "r²SCAN": 5.33, "PBEsol": 5.23}, "η_in_HSE06": 0.4}, {"nucleus": "⁶⁹Ga", "count": 1, "place_Å": "0.61 0.72 2.53", "from_the_nearest_atom_with_the_most_spin_Å": 2.41, "neighbours": "4 O at 1.79 to 2.06 Å", "spin_on_each_atom": {"HSE06": -0.002, "DD-PBE0": -0.002, "r²SCAN": -0.002, "PBEsol": -0.001}, "spin_in_its_sphere_in_HSE06": {"s": -0.001, "p": -0.002}, "isotropic_a_MHz": {"HSE06": -7.07, "DD-PBE0": -6.87, "r²SCAN": -7.39, "PBEsol": -5.76}, "axial_b_MHz": {"HSE06": 1.13, "DD-PBE0": 1.11, "r²SCAN": 1.16, "PBEsol": 1.33}, "principal_values_in_HSE06_MHz": [-8.58, -7.81, -4.82], "axis_of_b_in_HSE06": "0.09 0.32 0.94", "quadrupole_coupling_eQVzz/h_MHz": {"HSE06": 77.7, "DD-PBE0": 78.1, "r²SCAN": 74.8, "PBEsol": 73.0}, "η_in_HSE06": 0.16}, {"nucleus": "¹⁷O", "count": 1, "place_Å": "-1.56 -0.92 -1.58", "from_the_nearest_atom_with_the_most_spin_Å": 2.54, "neighbours": "3 Ga at 1.89 to 2.09 Å and 1 Al at 1.96 Å", "spin_on_each_atom": {"HSE06": 0.013, "DD-PBE0": 0.012, "r²SCAN": 0.016, "PBEsol": 0.018}, "spin_in_its_sphere_in_HSE06": {"p": 0.012}, "isotropic_a_MHz": {"HSE06": -2.79, "DD-PBE0": -2.79, "r²SCAN": -3.27, "PBEsol": -2.08}, "core's_part_of_a_in_HSE06_MHz": 1.93, "axial_b_MHz": {"HSE06": -2.72, "DD-PBE0": -2.66, "r²SCAN": -3.27, "PBEsol": -3.38}, "principal_values_in_HSE06_MHz": [-8.23, -0.13, -0.01], "axis_of_b_in_HSE06": "0.34 0.37 0.86", "quadrupole_coupling_eQVzz/h_MHz": {"HSE06": -2.85, "DD-PBE0": -2.84, "r²SCAN": -2.76, "PBEsol": -2.8}, "η_in_HSE06": 0.46}, {"nucleus": "¹⁷O", "count": 1, "place_Å": "1.48 2.28 2.41", "from_the_nearest_atom_with_the_most_spin_Å": 3.55, "neighbours": "3 Ga at 1.79 to 1.92 Å", "spin_on_each_atom": {"HSE06": 0.012, "DD-PBE0": 0.012, "r²SCAN": 0.018, "PBEsol": 0.022}, "spin_in_its_sphere_in_HSE06": {"p": 0.011}, "isotropic_a_MHz": {"HSE06": -2.42, "DD-PBE0": -2.45, "r²SCAN": -3.08, "PBEsol": -1.77}, "core's_part_of_a_in_HSE06_MHz": 1.89, "axial_b_MHz": {"HSE06": -2.59, "DD-PBE0": -2.5, "r²SCAN": -3.43, "PBEsol": -3.87}, "principal_values_in_HSE06_MHz": [-7.6, 0.2, 0.12], "axis_of_b_in_HSE06": "0.32 0.57 0.76", "quadrupole_coupling_eQVzz/h_MHz": {"HSE06": 6.78, "DD-PBE0": 6.78, "r²SCAN": 6.57, "PBEsol": 6.58}, "η_in_HSE06": 0.2}], "agreement_between_methods": {"about": "Each is against HSE06. The overlap is 1 − Σ|s − s′|/Σ(|s| + |s′|) over all atoms, and is 1 where their spins are the same. The counts and the mean are over the shells above that have a principal value of 5 MHz or more in HSE06, and the mean is of the changes' sizes, in the principal value whose axis lies nearest to that of HSE06's largest. DD-PBE0 has nearly HSE06's share of exact exchange in this host, so their agreement is little test.", "DD-PBE0": {"overlap_of_the_atoms'_spins": 1.0, "shells_with_the_same_sign_of_a": "8 of 8", "same_strongest_shell": true, "mean_change_in_the_largest_principal_value_percent": 1}, "r²SCAN": {"overlap_of_the_atoms'_spins": 0.95, "shells_with_the_same_sign_of_a": "8 of 8", "same_strongest_shell": true, "mean_change_in_the_largest_principal_value_percent": 18}, "PBEsol": {"overlap_of_the_atoms'_spins": 0.9, "shells_with_the_same_sign_of_a": "8 of 8", "same_strongest_shell": true, "mean_change_in_the_largest_principal_value_percent": 24}}, "host_crystal": {"space_group": "C2/m", "primitive_cell_Å": ["0.0000 3.0398 0.0000", "-1.3888 0.0000 5.6410", "6.1283 -1.5199 0.0022"], "supercell_matrix": [[-2, -2, -1], [-4, 1, 0], [1, -1, -2]], "nearest_image_Å": 12.6}, "run_times": ["a rough start in PBEsol or PBEsol+U, an HSE06 relaxation, and the couplings in HSE06 and then in the three other methods, in VASP (171 atoms): 10,241 s on 32 vCPUs (AMD EPYC)."]}